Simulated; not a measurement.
{"formula": "NiCu", "space_group": "C2/m", "property": "magnetic moments under pressure", "method": {"name": "r²SCAN, from cells of slightly less and more volume with the shape and atoms relaxed, at 0 K", "program": "dft", "known_error": "In our tests of r²SCAN on three strongly magnetic metals, the net moment's fall with pressure was within 12% of the measured one in two of them, but three times too small in YFe₂, and in 29 crystals whose d ln m/d ln V was 1 or more, another meta-GGA found no magnetic order in half, and typically differed by a factor of two in the rest."}, "caution": "The crystal's structure or ground state is in some doubt; see the notes after the results.", "structure": {"cell": {"a": 9.123, "b": 2.48, "c": 4.327, "beta": 116.84}, "sites": [["Ni", "4i", 0.1282, 0, 0.463], ["Cu", "4i", 0.3766, 0, 0.0436]], "relaxed_in": "r²SCAN", "starting_structure": "a calculated one from the Alexandria database"}, "values": {"log_moment_slope_with_log_volume": 2.1, "hydrostatic_bulk_modulus_GPa": 190}, "ground_state": {"method": "r²SCAN", "program": "dft", "energy_above_hull_meV_per_atom": 65, "magnetic_order": "antiferromagnetic"}, "notes_on_the_results": {"notes": ["With 2% less and more volume (steps of 0.02 in ln V), and the shape and atoms relaxed, in the same magnetic order, the pressure changes by +3.99 and −3.61 GPa, which is a bulk modulus of 190 GPa. Each 1% of volume changes a by 0.32%, b by 0.34% and c by 0.32%, and the angles too.", "The integral of the spin density's size, which is 0.27 μB per atom, changes by −4.15% when squeezed and by +4.25% when stretched, so d ln m/d ln V is 2.10.", "The remaining notes are on the crystal's structure and ground state.", "Another structure of this formula, one from the Materials Project in space group R-3m, lies 26 meV per atom below the crystal.", "DFT often gives a metal weak moments that the real one lacks, so this one's may not be real."]}, "run_times": {"this_property": ["r²SCAN relaxation in a fixed cell, 9 runs (8 atoms, 960 k-points, spin-polarised): from 12 s (2 steps) to 63 s (4 steps) on 16 vCPUs, summing to 5.0 min."]}}